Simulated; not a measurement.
{"formula": "AuIn8Sn2", "space_group": "C2/m", "property": "plasma frequency and Fermi velocity", "method": {"name": "r²SCAN", "program": "The DFT code and BoltzTraP2 26.3.1", "known_error": "In our tests on 28 metals, its plasma frequencies missed the measured ones by 13% in the median and were mostly too high, most of all in the magnets Fe and FeSn, at 1.7 and 2.6 times the measured."}, "notes": ["The sums over the Fermi surface are at 300 K, without spin–orbit coupling. The plasma frequency is Drude's, unscreened. All electrons are taken to have one mean free path λ, which isn't calculated. Correlations that make electrons heavier are left out.", "The remaining notes are on the crystal's structure and ground state.", "r²SCAN puts grey tin, the reference for Sn, about 0.1 eV per atom too far below white tin, the metal (against the real difference in Mehl et al., arXiv:2010.07168). So a metal's formation energy can be about 0.1 eV too high for each Sn atom, as our fit to measured intermetallics also finds, with a wide scatter. That changes its energy above the hull only where elemental Sn is a competing phase."], "caution": "Some of these results are doubtful; see the notes after them.", "structure": {"cell": {"a": 17.361, "b": 5.166, "c": 6.716, "beta": 104.67}, "sites": [["Au", "2a", 0, 0, 0], ["In", "4i", 0.1137, 0, 0.7655], ["In", "4i", 0.1565, 0, 0.2863], ["In", "4i", 0.2969, 0, 0.9378], ["In", "4i", 0.5038, 0, 0.7712], ["Sn", "4i", 0.3462, 0, 0.4509]], "relaxed_in": "r²SCAN", "starting_structure": "a calculated one from the Alexandria database"}, "values": {"plasma_frequency_eV": 6.3, "rms_fermi_velocity_1e5_m_per_s": 9.89, "resistivity_times_mean_free_path_1e-16_ohm_m2": 13.1, "lowest_plasma_frequency_eV": 5.29, "highest_plasma_frequency_eV": 7.11, "resistivity_times_mean_free_path_along_best_axis_1e-16_ohm_m2": 10.5, "resistivity_times_mean_free_path_along_worst_axis_1e-16_ohm_m2": 17.2}, "ground_state": {"method": "r²SCAN", "program": "dft", "energy_above_hull_meV_per_atom": 81, "magnetic_order": "none"}, "notes_on_the_results": {"notes": ["The plasma frequency is 7.11 eV along b, 6.36 at 16° from c and 5.29 at 16° from the normal to the bc plane, with a root mean square of 6.30. On their own k-mesh, these sums have 0.41 states per eV and atom at the Fermi level.", "The resistivity times λ is 10.5 × 10⁻¹⁶ Ω m² along b, 13.2 at 13° from c and 17.2 at 13° from the normal to the bc plane, with a harmonic mean of 13.1.", "A check of the slopes at some points suggests that the interpolation makes the plasma frequency about 4% too low."]}, "run_times": {"this_property": ["r²SCAN single point with band energies, 20 runs (11 atoms, 196 k-points): from 13 s (bands at 80 k-points) to 83 s (bands at 1,625 k-points) on 16 vCPUs (AMD EPYC), summing to 16 min.", "BoltzTraP2, band interpolation and Boltzmann transport, 4 runs (11 atoms): from 8 s (7 bands, 80 irreducible k-points) to 34 s (8 bands, 1,504 irreducible k-points) on 4 vCPUs (AMD EPYC), summing to 72 s.", "BoltzTraP2, band interpolation and Boltzmann transport, 2 runs (11 atoms, 8 bands): 55 s (4,340 irreducible k-points) and 10 min (13,002 irreducible k-points) on 32 vCPUs (Intel Xeon).", "Together these used 10 vCPU-hours."]}}